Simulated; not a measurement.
{"formula": "Ag5Bi2F12", "space_group": "C2/m", "property": "effective masses", "method": {"name": "r²SCAN without spin–orbit coupling or phonons, as the bare bands' conductivity masses, averaged over each edge's carriers at 300 K", "program": "The DFT code and BoltzTraP2 26.3.1"}, "notes": ["A carrier's mass is the harmonic mean over directions.", "The distance to the next band is the least at one k-point, among the states within 0.1 eV of the edge.", "A density-of-states mass is that of one band with both spins which would hold as many carriers.", "Spin–orbit coupling on its heavy atoms can change the masses markedly.", "The moments are held in their order, which a real crystal may have lost at 300 K. Another order, even of nearly the same energy, can halve or double a heavy mass.", "Coordinates of k are in the reciprocal axes of the conventional cell.", "The remaining notes are on the crystal's structure and ground state.", "r²SCAN can choose the wrong magnetic order, or give one to a crystal that really has none."], "caution": "Some of these results are doubtful; see the notes after them.", "structure": {"cell": {"a": 7.981, "b": 7.58, "c": 9.079, "beta": 95.97}, "sites": [["Ag", "2a", 0, 0, 0], ["Ag", "4i", 0.3126, 0, 0.1668], ["Ag", "4i", 0.3135, 0, 0.8475], ["Bi", "4h", 0, 0.2416, 0.5], ["F", "4i", -0.0847, 0, 0.3635], ["F", "4i", 0.4566, 0, 0.6419], ["F", "8j", 0.1052, 0.2209, -0.1067], ["F", "8j", 0.2692, 0.3125, 0.6388]], "relaxed_in": "r²SCAN", "starting_structure": "a calculated one from the Alexandria database"}, "values": {"electron_mass_mₑ": 7.0, "electron_masses_by_direction_mₑ": {"at 4° from [10−1]": 4.2, "along b": 6.5, "at 4° from [101]": 29}, "electron_density_of_states_mass_mₑ": 4.9, "effective_density_of_conduction_states_at_300_K_per_cm3": 2.7e+20, "conduction_bottom_at": "Γ", "distance_to_the_next_conduction_band_of_its_spin_eV": 0.84, "distance_to_the_conduction_bottom_of_the_other_spin_eV": 0.89, "hole_mass_mₑ": 5.0, "hole_masses_by_direction_mₑ": {"at 11° from [10−1]": 3.0, "along b": 4.8, "at 4° from [101]": 16}, "hole_density_of_states_mass_mₑ": 6.7, "effective_density_of_valence_states_at_300_K_per_cm3": 4.3e+20, "valence_top_at": "zone-boundary point k = (0.5, 0.5, 0)", "distance_to_the_next_valence_band_of_its_spin_eV": 0.13, "distance_to_the_valence_top_of_the_other_spin_eV": 0.12}, "ground_state": {"method": "r²SCAN", "program": "dft", "energy_above_hull_meV_per_atom": 78, "magnetic_order": "ferromagnetic", "kind_of_order_is_decided_in_this_method": false}, "notes_on_the_results": {"notes": ["HSE06 puts the conduction bottom near k = (0, 0.4, 0), so the electrons' masses may differ from these.", "HSE06 puts the valence top at zone-boundary point k = (0, 0, 0.5), so the holes' masses may differ from these.", "The gap of these bands, 0.45 eV, is well under HSE06's, 1.38, so their edges may be other states than the real ones, or have other shapes.", "The remaining notes are on the crystal's structure and ground state.", "The crystal's relaxation moved far from the starting structure.", "The magnetic order is undecided, since the lowest states are too close to rank with confidence.", "The gap depends on the order: in r²SCAN and on the same k-points, another state, with opposed spins and no net moment, has a gap that is 0.06 eV wider.", "Without a U, the gap in r²SCAN of a compound with moments on an open d shell can be several times too narrow."], "on_the_method": {"known_error": "We have no test on magnets or on bands as narrow as its electrons' and holes', whose masses depend strongly on the functional, and whose real carriers often hop as small polarons."}}, "run_times": {"this_property": ["r²SCAN single point with band energies, 5 runs (19 atoms, 144 k-points, spin-polarised): from 24 s (bands at 67 k-points) to 79 s (bands at 320 k-points) on 16 vCPUs (AMD EPYC), summing to 4.6 min.", "BoltzTraP2, band interpolation and Boltzmann transport (19 atoms, 11 bands, 586 irreducible k-points): 11 s on 4 vCPUs (Intel Xeon).", "Together these used 75 vCPU-minutes."]}}